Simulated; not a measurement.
{"film": "amorphous InGaZnO₄ (cooled at 3 K/ps)", "defect": "one added H", "method": "Plane-wave PAW DFT in VASP 6.6.1, with the potentials In_d, Ga_d_GW, Zn, O and H, at 450 eV, in a periodic amorphous cell of about 72 metal atoms, made self-consistent at the one k-point (¼, ¼, ¼). Each run begins with a rough one in PBEsol, which in a charged cell gives a BRMIX warning, as it starts from neutral atoms. Every run is a single point at a structure that r²SCAN relaxed in our DFT code, in a cell that a learned potential had quenched. A defect's structure is a minimum from a search about one site. It needn't be the lowest there, nor its charge the stable one. The cell has one defect for about 100 O, and a uniform background cancels any charge. Its O are matched to the perfect film's by the least movement, which also names any vacant site, and a distance from the defect is from the nearest of that site and its H. r²SCAN and LAK are meta-GGAs, and HSE06 is a screened hybrid. A shift is a core electron's binding energy, as XPS sees it, less its element's mean in the perfect cell. An initial-state shift has no hole, and is that of the depth of r²SCAN's 1s level, for the metals too. A shift with the hole comes from the cost in total energy of taking an electron from one atom's O 1s, In 3d, Ga 2p or Zn 2p shell and out of the cell, while the valence electrons relax, without spin, and the atoms and the other core electrons are held. That cost less the 1s level's depth is set against its mean over eight O, or two atoms of that metal, drawn at random from the perfect cell, and the difference is added to the initial-state shift. A defect's cell is aligned with the perfect one on the levels of the half of the atoms that lie furthest from the defect. The atoms described are any hydroxyl's O, the nearest metal to any H on metal and, where electrons are trapped, the nearby metal or pair of metals whose spheres gain most s electrons in r²SCAN. Beside an H, those must also match the metals that hold the electrons in our DFT code. If that leaves no O or no metal, the most changed one is added, which is that within 4 Å whose 1s level the defect moves most, up or down. In, Ga and Zn count as bonded to O within 2.65, 2.35 and 2.5 Å, and to H within 2.45, 2.2 and 2.25, and H to O within 1.3.", "film's_making": "The film is modelled by 8 cubic, periodic and stoichiometric cells of 168 atoms, with no surface and no hydrogen of their own. A learned potential cooled each from a melt, at 3 K/ps from 1,900 to 700 K, at no pressure. r²SCAN relaxed the cells to zero pressure, though a cube keeps a shear stress of about 1 GPa, and aged them: it put a vacancy (neutral, and +2) or a proton at each O, or a hydride beside each metal atom, relaxed, undid that and relaxed again, and kept any form that was over 0.04 eV lower with no O–O or metal–metal bond. A wider search can still find lower ones. A sputtered or ALD film isn't made so, and its structure may differ.", "known_errors": "An initial-state shift can have the wrong sign beside a defect: in our first 450 or so defects, r²SCAN's hole added 0.4 to 1.0 eV at a hydroxyl, and took 0.3 to 1.0 eV from a metal with trapped electrons, 0.2 ± 0.1 from a hydride's metal and 0.1 ± 0.2 from an O beside a vacancy. Beside a charged defect that was alone, with no free carriers, the shifts would be roughly 0.2 eV higher for each positive charge and lower for each negative one, which can be 100% of them, and that isn't added. The few drawn atoms leave the zero of the shifts with a hole unsure by about 0.04 eV, or 8% of a shift of 0.5 eV. In five defects' cells, a cutoff of 600 eV or four k-points moved r²SCAN's shifts by at most 0.01 eV, or 2% of their mean size. Between gases, such shifts were within about 5% of those of PySCF with all electrons, though each metal had only two or three gases. No larger cell was tried, and no second code has repeated a film.", "lab_check": "Against hydroxyls' measured O 1s shifts in eight crystalline hydroxides and oxyhydroxides, r²SCAN's were 14% (0.16 eV) off on average, mostly too small, which passes our bar of 25%. LAK's and HSE06's were 12% off. In amorphous InGaZnO₄, ZnGa₂O₄ and ZnAl₂O₄, seven separations of O 1s from a metal's line, less the same in that metal's own oxide, were 92% (0.23 eV) off in r²SCAN, which misses that bar, though the sources themselves scatter by 0.1 to 0.3 eV. The shifts of metal–metal bonds in GaSe and InSe had the right sign and were 33% too small, but are too few for a test. No shift at a vacancy or a hydride was checked.", "series": "XPS shifts: added H atoms in amorphous InGaZnO₄ (cooled at 3 K/ps)", "cell": {"name": "cell 6, site 120", "atoms_with_no_defect": "In24 Ga24 Zn24 O96", "side_Å": 12.9, "film's_density_g/cm³": 5.88}, "charge": "−1", "hydrogen_is": "a hydroxyl", "atoms_within_4_Å_of_the_defect_or_described_below,_by_their_numbers_in_this_cell,_xyz_in_Å": "H 168: 0.00 0.00 0.00; O 118: -0.75 0.16 0.65; O 82: 1.01 -0.99 -0.85; Ga 27: -2.39 0.31 -0.17; Zn 61: 0.03 1.25 2.09; O 120: 1.96 1.01 1.11; In 11: -0.64 -2.30 -0.89; In 5: 2.51 -1.12 0.74; O 108: -2.42 -1.03 -1.47; Ga 32: 1.39 -1.05 -2.82; O 134: 0.87 -2.24 2.31; O 140: 0.13 0.37 -3.37; O 133: -1.96 -2.72 0.70; O 116: 0.82 3.13 -1.18; O 99: -0.63 3.15 1.45; O 127: -2.83 1.84 -1.03; In 3: 2.58 2.62 -0.18; O 86: -0.34 -2.24 -2.97; O 132: -0.12 0.03 3.85; Zn 71: -0.98 -2.92 2.34; O 150: -3.75 0.34 1.06; In 15: 5.07 2.92 0.73", "about_this_form": ["In r²SCAN this form's highest filled level lies over the conduction edge or within 0.3 eV of it, so in a larger cell the band may take its electrons.", "Its H is bonded as at charge +1, and metals nearby trap the two further electrons. Except in Ga-rich films with no In, such forms nearly always lie over their site's form at +1 in HSE06, even with the Fermi level at the conduction edge.", "The film doesn't go back once this defect is undone, so its changes include a lasting rearrangement."], "atoms": [{"line": "O 1s of atom 118", "is": "a hydroxyl's O", "neighbours_(and_how_many_O_each_metal_has)": "Ga at 1.83 Å (4 O), Zn at 1.97 Å (5 O); H at 1.002 Å", "from_the_defect_Å": 1.0, "in_the_perfect_film": "Ga at 1.83 Å (4 O), Zn at 1.95 Å (5 O), In at 2.14 Å (5 O)", "moved_from_there_Å": 0.26, "initial-state_shift_in_r²SCAN_eV": 0.61, "of_which_the_change_from_the_perfect_film_eV": 0.34, "shift_with_the_hole_eV": {"r²SCAN": 1.36, "LAK": 1.47, "HSE06": 1.39}}, {"line": "In 3d of atom 15", "is": "a metal with a share of the trapped electrons", "neighbours": "O at 2.14, 2.20, 2.21, 2.24 and 2.65 Å; nearest metal In at 2.67 Å", "from_the_defect_Å": 5.9, "in_the_perfect_film": "O at 2.17, 2.18, 2.31, 2.31, 2.37, 2.50 and 2.52 Å; nearest metal Ga at 3.13 Å", "moved_from_there_Å": 0.61, "s_electrons_gained_in_r²SCAN": 0.2, "initial-state_shift_in_r²SCAN_eV": 0.1, "of_which_the_change_from_the_perfect_film_eV": -0.38, "shift_with_the_hole_eV": {"r²SCAN": -0.71, "LAK": -0.75, "HSE06": -0.88}}, {"line": "In 3d of atom 3", "is": "a metal with a share of the trapped electrons", "neighbours": "O at 2.09, 2.15, 2.29 and 2.33 Å; nearest metal In at 2.67 Å", "from_the_defect_Å": 3.69, "in_the_perfect_film": "O at 2.05, 2.11, 2.14, 2.14 and 2.37 Å; nearest metal Ga at 3.15 Å", "moved_from_there_Å": 2.46, "s_electrons_gained_in_r²SCAN": 0.15, "initial-state_shift_in_r²SCAN_eV": 0.24, "of_which_the_change_from_the_perfect_film_eV": -0.19, "shift_with_the_hole_eV": {"r²SCAN": -0.56, "LAK": -0.6, "HSE06": -0.71}}], "other_atoms_within_4_Å": {"columns": "the atom (and its neighbours), its distance from the defect in Å, its initial-state shift in r²SCAN, and the change in that from the perfect film, in eV", "rows": ["O 82 (In2Ga, was In3Ga) 1.65 -0.19 -0.67", "Ga 27 (4 O) 2.41 -0.07 0.08", "Zn 61 (5 O) 2.44 0.07 -0.29", "O 120 (In2GaZn, was In2Ga) 2.47 -0.17 0.22", "In 11 (5 O) 2.55 0.37 -0.33", "In 5 (6 O, was 5 O) 2.85 0.21 0.00", "O 108 (In2Ga2) 3.01 0.58 -0.13", "Ga 32 (6 O) 3.31 -0.19 -0.24", "O 134 (In2GaZn, was InGaZn) 3.33 -0.03 0.15", "O 140 (InGa2, was In2Ga2) 3.39 -0.43 -0.86", "O 133 (InGaZn) 3.42 0.47 -0.05", "O 116 (InGa2) 3.44 -0.01 -0.29", "O 99 (InGaZn2) 3.52 0.40 0.05", "O 127 (InGaZn) 3.53 -0.45 0.03", "O 86 (In3Ga) 3.73 -0.23 -0.27", "O 132 (Ga2Zn) 3.85 -0.03 -0.07", "Zn 71 (4 O) 3.87 0.22 0.14", "O 150 (InGa2) 3.91 -0.07 0.00"]}, "initial-state_shifts_in_r²SCAN_of_the_cell's_95_O_other_than_a_hydroxyl's": {"mean_change_from_the_perfect_film_of_the_12_within_4_Å_eV": -0.16, "greatest_eV": {"here": 0.9, "at_the_same_sites_in_the_perfect_film": 0.91}, "number_over_+0.8_eV": {"here": 1, "at_the_same_sites_in_the_perfect_film": 2}}, "rough_addition_to_the_shifts_beside_the_defect_if_it_were_alone,_with_no_background_or_free_carriers,_as_a_point_charge_in_the_film's_calculated_static_permittivity_eV": -0.21, "mean_seconds_for_one_hole_on_16_vCPUs,_with_the_last_two_starting_from_r²SCAN's_orbitals": {"the start in PBEsol": 244, "r²SCAN": 429, "LAK": 480, "HSE06": 2647}, "run_times": ["r²SCAN ground state, with core levels and field gradients, in VASP, 2 runs (168 to 169 atoms): 777 to 799 s each on 16 vCPUs (AMD EPYC).", "single points with a core hole in r²SCAN, then LAK, then HSE06, in VASP, 3 runs (169 atoms): 3,239 to 4,513 s each on 16 vCPUs (AMD EPYC, Intel Xeon).", "LAK ground state, with core levels and field gradients, in VASP (169 atoms): 792 s on 16 vCPUs (AMD EPYC).", "HSE06 ground state, with core levels and field gradients, in VASP (169 atoms): 2,789 s on 16 vCPUs (AMD EPYC)."]}